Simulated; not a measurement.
{"material": "A free film of wurtzite (P6₃mc) GaN with (0001) faces, 6 layers of cations thick, in a 2×2 cell, at its crystal's own lattice, with 1 × (NH2⁻ added on the polarisation's positive face and H⁺ added on its negative one) in the cell", "series": ["A free film of a compound in the phase wurtzite (P6₃mc) with (0001) faces, 6 layers of cations thick, in a 2×2 cell, at its crystal's own lattice, with 1 × (NH2⁻ added on the polarisation's positive face and H⁺ added on its negative one) in the cell. What changes is the compound.", "A free film of wurtzite (P6₃mc) GaN with (0001) faces, 6 layers of cations thick, in a 2×2 cell, at its crystal's own lattice. What changes is what cancels the polarisation's bound charge.", "A free film of wurtzite (P6₃mc) GaN with (0001) faces, 6 layers of cations thick, in a 2×2 cell, at its crystal's own lattice, with n × (NH2⁻ added on the polarisation's positive face and H⁺ added on its negative one) in the cell. What changes is the number n."], "method": "Plane-wave PAW DFT in VASP 6.6.1, with static nuclei and a 600 eV cutoff, on a neutral periodic film of Ga24N25H3 with 14 Å of vacuum and a dipole correction. It was cut from the crystal's r²SCAN+rVV10 structure (indexed on a cell of 3.185, 3.185 and 5.188 Å at 90.0°, 90.0° and 120.0°), with a face of 6.369 × 6.369 Å at 60.0°. Energies are on a 3×3 k-mesh. There is no vibrational energy, substrate or electrode. The learned potential PET-MAD, with an electrostatic term of ours, relaxed 822 arrangements of a face on 1 cut of the crystal, with the inside held, and then 29 whole films. It also relaxed 1 start made from the forms that like films take at another thickness or strain, in a smaller cell or in a like compound. With steps from PET-MAD, r²SCAN+rVV10 relaxed 7 structures, and this is the lowest that keeps the phase. The others ended -0.55, -0.84, -0.90, -1.07, -1.23 and -1.24 eV from it. One that only DFT keeps may have little or no barrier against leaving its phase. No larger cell was searched, and no other phase unless this film or a like one fell into it. Its cations were cut only as they can be in the face's smallest cell. Every atom was free, with no symmetry. The other functionals' values are single points on that structure and on its crystal's. By our own marks, a film keeps its phase if at most a twentieth of its middle layers' bonds break, as few are new, and as vectors they lie within 0.28 Å of the crystal's on average. A bond that moves by over 1.2 Å counts as broken.", "known_errors": ["We have no measured energy for this sort of ending.", "The crystals' ionisation energies in HSE06, one-shot or self-consistent, against 9 from photoemission on oxides and GaN: 7% off on average (our mark is 10%), and 3 are too large in size; the changes between them are 71% off (mark 50%), and 24 of 27 go the right way. This missed our marks.", "A search with twice the effort, from another seed, found a lower form, by over 0.02 J/m², in 3 of 34 films with an ending or moved ions that keep their phase. The largest gain was 0.09 J/m², or 8% of their mean surface energy.", "The records give the forms so found, but a film with no such start may have missed as much.", "With hydrogen on the faces, the levels depend on which of several nearly tied arrangements is lowest. In 33 of our first 94 watered films with several forms, those within 0.1 eV of each other differed by over 0.5 eV in the vacuum's step, and by up to 1.9 eV, or 30% of an ionisation energy.", "In PBEsol, Quantum ESPRESSO's energies for each area differ from VASP's by 1.1% on average, in 82 of our bare films.", "On average over the 22 of our bare GaN films that had both, one-shot HSE06 differs from self-consistent HSE06 by 0.2% in the energy for each area, +0.15 eV (+2.4%) in the ionisation energy and -0.00 eV (-0.1%) in the gap."], "doubts": ["Some of these results are doubtful; see the notes after them."], "thickness_at_the_crystal's_density_nm": 1.56, "r²SCAN+rVV10_phase": "Of the 48 bonds that its middle has as cut, it has broken 0, and it has made 0 new. As vectors they lie 0.06 Å from the crystal's. The coordination there is 4.0. So it keeps its phase. It is only metastable, as another film that was found lies 1.24 eV a cell (52 meV per cation) lower in r²SCAN+rVV10, at the same lattice. Of the 48 bonds that that one's middle has as cut, it has broken 6, and it has made 3 new. As vectors they lie 0.41 Å from the crystal's. The coordination there is 3.9. So it has left its phase, as it was cut. Of the compound's crystals that we calculated, each turned and strained to fit, the nearest to its middle is layered hexagonal (P6₃/mmc), with the atoms a root-mean-square 0.29 Å off, and the next is wurtzite (P6₃mc), at 0.34 Å. That is no close fit.", "energies": {"about": "The film's energy over that of its crystal and the gases, for the area of its two faces, so it's their mean. The cell takes up 1 NH3, as free molecules at 0 K.", "excess_energy_J_per_m2": {"r²SCAN+rVV10": 2.359, "r²SCAN": 2.18, "PBEsol": 2.037, "LDA": 2.106, "spread_as_percent_of_the_main_value": 14}, "the_compound's_usual_phase": "wurtzite (P6₃mc)", "the_film's_energy_over_that_phase's_crystal_and_the_gases_meV_per_cation": {"r²SCAN+rVV10": 431.1, "r²SCAN": 398.3, "PBEsol": 372.2, "LDA": 384.8}, "energy_of_the_change_from_the_bare_film_eV": {"for": "each pair of charges", "r²SCAN+rVV10": -5.031, "r²SCAN": -4.897, "PBEsol": -4.595, "LDA": -4.898, "methods_agree_on_the_sign": "yes"}}, "r²SCAN+rVV10_stress": {"about": "The film's stress beyond its crystal's, as the mean of its two faces. It's positive where a face would shrink, and x is along the cell's first axis.", "excess_stress_N_per_m": {"xx": -1.78, "yy": -1.12, "xy": 0.58}}, "r²SCAN+rVV10_polarisation": {"the_crystal's_bound_charge_by_formal_charges": "2.96 e on each face of the cell (135 μC/cm²), positive on the top", "opposite_charge_of_the_moved_ions_e": 1, "cations'_mean_shift_against_the_anions_along_x_y_and_the_normal_A": {"in_the_crystal": [0.0, 0.0, 0.64], "in_the_film's_middle": [0.0, 0.0, 0.581]}, "about_that_shift": "The film's is the crystal's, plus the mean change in each middle cation's offset from the centre of the 5 anions that are its nearest in the unstrained crystal.", "that_shift_in_the_middle_along_the_crystal's_as_percent_of_it": 91}, "levels_eV": {"the_top's_vacuum_over_the_bottom's": {"r²SCAN+rVV10": -2.54, "r²SCAN": -2.57, "PBEsol": -2.43, "LDA": -2.49}, "a_triplet's_energy_over_this_state_in_r²SCAN+rVV10": "about -0.5. "}, "r²SCAN+rVV10_structure": {"about": "Coordinations are Hoppe's effective ones, with their weighted bond lengths. An anion's charge is Bader's, with its hydrogens'. A face's anions are those down to 1.2 Å under its outer layer of cations.", "space_group_within_0.05_A": "P1", "its_cut_leaves_two_like_faces": false, "the_crystal": {"coordination": 4.0, "bond_A": 1.949, "bader_charge_e": 1.62, "anions": ["8 N on 4 cations at 1.95 Å, -1.62 e"]}, "layers_of_cations_from_the_top": {"coordination": [3.4, 3.9, 4.0, 4.0, 4.0, 3.8], "bond_A": [1.96, 1.941, 1.943, 1.943, 1.939, 1.912], "bader_charge_e": [1.4, 1.61, 1.63, 1.63, 1.63, 1.65]}, "spacings_between_them_A": [2.601, 2.587, 2.582, 2.586, 2.599], "their_changes_from_the_crystal's_percent": [0.2, -0.3, -0.5, -0.3, 0.2], "each_face's_anions_and_any_foreign_ones_inside": {"top": ["4 N on 4 cations at 1.97 Å, -1.59 e", "1 NH2 on 2 cations at 2.09 Å, -0.57 e"], "bottom": ["3 N on 3 cations at 1.87 Å, -1.44 e", "1 NH on 3 cations at 1.95 Å, -1.06 e"]}, "cell_A": [[6.369, 0.0, 0.0], [3.185, 5.516, 0.0], [0.0, 0.0, 30.7]], "fractional_positions": {"H": "0.5213 0.4893 0.7724; 0.2244 0.6377 0.7697; 0.3337 0.8327 0.2276", "N": "0.3785 0.5606 0.7513; 0.1880 0.1559 0.6886; 0.6677 0.1669 0.6809; 0.6676 0.6652 0.6808; 0.1490 0.6754 0.6768; 0.8400 0.3298 0.5987; 0.3342 0.3329 0.5963; 0.3341 0.8326 0.5962; 0.8291 0.8354 0.5948; 0.6679 0.6639 0.5124; 0.1670 0.6661 0.5123; 0.6676 0.1680 0.5123; 0.1674 0.1663 0.5123; 0.3340 0.8327 0.4289; 0.8336 0.8329 0.4282; 0.3340 0.3328 0.4280; 0.8343 0.3326 0.4278; 0.1684 0.6677 0.3448; 0.6644 0.6677 0.3447; 0.1687 0.1633 0.3447; 0.6672 0.1660 0.3445; 0.8339 0.3330 0.2652; 0.3337 0.3331 0.2651; 0.8339 0.8329 0.2651; 0.3339 0.8329 0.2609", "Ga": "0.8302 0.8347 0.7076; 0.3395 0.3563 0.7018; 0.3395 0.8040 0.7018; 0.8457 0.3271 0.6900; 0.1781 0.1608 0.6163; 0.6665 0.1630 0.6158; 0.6664 0.6702 0.6157; 0.1601 0.6699 0.6145; 0.8361 0.3317 0.5321; 0.3342 0.3326 0.5313; 0.3341 0.8329 0.5312; 0.8323 0.8338 0.5307; 0.1669 0.6657 0.4473; 0.6682 0.6647 0.4473; 0.1667 0.1670 0.4472; 0.6674 0.1669 0.4471; 0.3339 0.8329 0.3642; 0.8338 0.8327 0.3627; 0.3337 0.3330 0.3626; 0.8340 0.3329 0.3624; 0.1644 0.6636 0.2789; 0.6727 0.6636 0.2788; 0.1645 0.1717 0.2788; 0.6672 0.1663 0.2767"}}, "notes_on_the_results": {"doubts": ["The gap of the film is closed in r²SCAN+rVV10, so electrons may have moved between its faces or into empty states. Its k-mesh is then too coarse, so its energies and the vacuum's step are unsure, and no band edge is given.", "A triplet of the film lies 0.46 eV lower in r²SCAN+rVV10. The values are those without spin.", "By formal charges, the crystal's polarisation and any moved ions leave over 11 μC/cm² on each face. So its energy and stress include those of the field and the changed polarisation throughout it, and aren't its faces' own.", "Any faces with which it leaves its phase are passed over, so its faces needn't be those that it has at other thicknesses.", "No barrier towards the lower film was calculated, so this one may only rest on a shoulder on the way there."]}, "run_times": ["a crystal's r²SCAN+rVV10 relaxation in VASP, with steps from PET-MAD, 4 runs (2 to 4 atoms): 209 to 715 s each on 8 vCPUs (AMD EPYC).", "a search of the faces with the learned potential PET-MAD, 5 runs (12 to 52 atoms): 56 to 253 s each on 16 vCPUs (Intel Xeon).", "a film's r²SCAN+rVV10 relaxation in VASP, with steps from PET-MAD, 10 runs (52 atoms): 645 to 4,706 s each on 32 vCPUs (AMD EPYC, Intel Xeon).", "relaxations with the learned potential PET-MAD, 3 runs (12 to 52 atoms): 34 to 81 s each on 8 vCPUs (AMD EPYC, Intel Xeon).", "a film's single points in VASP, in r²SCAN+rVV10, r²SCAN, PBEsol and the LDA, with Bader's charges by critic2 (52 atoms): 2,608 s on 32 vCPUs (Intel Xeon).", "a film's r²SCAN+rVV10 single point in VASP, as a triplet (52 atoms): 1,466 s on 32 vCPUs (Intel Xeon).", "a crystal's single points in VASP, in r²SCAN+rVV10, r²SCAN, PBEsol and the LDA, with Bader's charges by critic2 (16 atoms): 402 s on 16 vCPUs (AMD EPYC).", "a crystal's single points in VASP, in r²SCAN+rVV10, r²SCAN, PBEsol and the LDA, with Bader's charges by critic2, 2 runs (4 atoms): 160 to 286 s each on 8 vCPUs (AMD EPYC).", "a film's r²SCAN+rVV10 relaxation in VASP, with steps from PET-MAD, 3 runs (12 atoms): 466 to 2,249 s each on 8 vCPUs (AMD EPYC, Intel Xeon).", "a film's single points in VASP, in r²SCAN+rVV10, r²SCAN, PBEsol and the LDA, with Bader's charges by critic2 (12 atoms): 1,601 s on 8 vCPUs (AMD EPYC).", "a film's r²SCAN+rVV10 single point in VASP, as a triplet (12 atoms): 935 s on 8 vCPUs (AMD EPYC).", "a molecule's r²SCAN+rVV10 relaxation in VASP, and its single points in the other functionals (4 atoms): 344 s on 16 vCPUs (Intel Xeon).", "a crystal's r²SCAN+rVV10 relaxation in VASP, with steps from PET-MAD (8 atoms): 533 s on 16 vCPUs (AMD EPYC).", "a crystal's one-shot HSE06 single point in VASP, after one in r²SCAN+rVV10 (4 atoms): 320 s on 8 vCPUs (AMD EPYC).", "a crystal's one-shot HSE06 single point in VASP, after one in r²SCAN+rVV10 (16 atoms): 633 s on 16 vCPUs (AMD EPYC)."]}